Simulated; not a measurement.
{"material": "amorphous Si₃₉B₂₈Al₂₀Zr₁₃ oxide", "family": "silicate glasses and oxynitrides", "design": {"base": "Si", "second": "Al", "second_percent": 20, "third": "B", "third_percent": 28, "fourth": "Zr", "fourth_percent": 13, "nitrogen": 0}, "nominal_atomic_percent": {"Al": 7.25, "B": 10.14, "O": 63.77, "Si": 14.13, "Zr": 4.71}, "method": "One cell of this glass, which learned potentials quenched from the melt and DFT then relaxed. One cell's values scatter about the glass's. Springs kept the hot anions from pairing. So fast a quench leaves more disorder than a real glass has, and the composition may really crystallise or unmix. VASP then calculated the cells in r²SCAN+rVV10 at one k-point, without spin. A cell counts as relaxed if no force is over 0.15 eV/Å. A learned potential proposes how the ions follow a strain or a field, and directions in which it slides are pinned. That can leave one cell's modulus a fifth too high. The moduli are Voigt's averages, an upper bound. Neighbours are counted within 1.32 times the cation's usual distance to its three nearest anions, and their means are over the cations. The mean bond length averages each kind of bond's median. The formation energy is from the elements' crystals and molecules, whose runs had their own cutoff and k-meshes, with no correction. The electrons' responses are plain r²SCAN's. The spectrum is of independent electrons on a finer mesh, with the empty bands raised by HSE06's shift. Tauc's line is fitted where α is 30,000 to 200,000 per cm, and no gap is given where it ends well below the cells' lowest transitions. The index is at 633 nm, from ε∞ in a finite field, with that spectrum's dispersion.", "check_against_measurements": {"summary": "Against measurements on dense films and bulk glasses of oxides and oxynitrides, this method's mean error, and its root-mean-square error in a change, were: density 1% low and 5% (45 cases); Young's modulus 18% low and 21% (29 cases); index 1% high and 3% (34 cases); dielectric constant κ 3% low and 37% (76 cases); Tauc gap 13% low and 23% (31 cases, and 1 with no value). Over amorphous materials of all sorts, they were 1% high and 2% for 50 bond lengths, and 1% high and 13% for 53 coordination numbers. No formation energy or thermal conductivity was compared.", "properties": {"density": {"bar": "met", "least_change_taken_as_resolved": "12%"}, "Young's modulus": {"bar": "missed, with an error in a change of 21% (23% among films), against a bar of 11% and 64% for predicting no change", "least_change_taken_as_resolved": "26%"}, "refractive index": {"bar": "missed, with an error in a change of 4.1% among films, against a bar of 3.5% and 19% for predicting no change", "least_change_taken_as_resolved": "7%"}, "dielectric constant κ": {"bar": "missed, with an error in a change of 37% (45% among films), against a bar of 15% and 90% for predicting no change", "least_change_taken_as_resolved": "57%"}, "Tauc gap": {"bar": "missed, with an error in a change of 23%, against a bar of 9% and 39% for predicting no change", "least_change_taken_as_resolved": "26%"}, "mean bond length": {"bar": "missed, with an error in a change of 2.7% among films, against a bar of 2% and 22% for predicting no change", "least_change_taken_as_resolved": "4%"}, "mean coordination number": {"bar": "missed, with an error in a change of 13% (15% among films), against a bar of 10% and 69% for predicting no change", "least_change_taken_as_resolved": "17%"}}}, "atoms_in_the_cell": {"Al": 7, "B": 11, "O": 65, "Si": 15, "Zr": 4}, "density_g_per_cm3": 2.664, "youngs_modulus_gpa": 64.577, "mean_coordination": 3.892, "mean_bond_length_angstrom": 1.669, "formation_energy_ev_per_atom": -2.929, "static_dielectric_constant": 5.48, "refractive_index": 1.587, "tauc_gap_ev": 5.939, "bulk_modulus_gpa": 42.258, "shear_modulus_gpa": 25.928, "electronic_dielectric_constant": 2.482, "hse06_gap_between_levels_at_gamma_ev": 5.74, "failures": [], "structure_from_the_learned_potential": {"cubic_cell_side_angstrom": 11.007, "positions_angstrom": {"Al": [[6.311, 10.2, 4.067], [1.989, 0.828, 6.057], [2.287, 9.652, 1.73], [7.672, 7.554, 3.226], [4.34, 1.552, 4.52], [9.23, 2.562, 3.262], [9.421, 7.641, 6.167]], "B": [[0.424, 8.122, 0.33], [0.083, 0.31, 2.81], [3.51, 6.177, 2.222], [2.224, 6.458, 0.129], [1.99, 1.514, 1.621], [2.282, 4.211, 8.391], [1.812, 2.657, 3.778], [6.485, 1.787, 3.034], [8.47, 3.576, 5.66], [4.683, 5.477, 4.141], [2.585, 6.522, 7.507]], "O": [[4.458, 10.729, 4.433], [4.074, 9.949, 1.55], [8.572, 8.74, 7.16], [7.7, 7.705, 10.448], [7.621, 4.456, 4.996], [0.508, 1.069, 6.828], [5.187, 6.081, 5.226], [4.048, 8.351, 5.456], [3.34, 6.181, 10.418], [4.601, 6.64, 1.606], [10.414, 1.447, 2.739], [5.158, 1.979, 3.056], [0.06, 4.682, 0.36], [5.96, 5.819, 10.495], [7.077, 0.608, 3.273], [7.876, 5.606, 8.742], [1.415, 0.334, 2.157], [10.469, 2.368, 10.53], [5.386, 4.538, 3.483], [2.468, 1.641, 4.506], [6.353, 8.637, 3.367], [6.129, 7.946, 6.972], [4.86, 8.319, 10.596], [0.843, 8.499, 1.612], [1.903, 5.479, 8.03], [10.908, 8.54, 5.63], [2.127, 10.017, 5.74], [1.693, 0.723, 9.121], [1.981, 2.657, 2.393], [0.793, 6.624, 4.101], [10.306, 8.537, 10.775], [2.288, 6.035, 1.525], [8.802, 8.497, 2.169], [9.72, 6.125, 6.897], [3.252, 3.565, 7.703], [8.598, 3.723, 7.005], [8.46, 5.261, 0.27], [3.949, 6.543, 7.432], [7.477, 5.852, 2.766], [1.217, 7.178, 10.67], [6.861, 10.187, 5.686], [7.909, 1.711, 9.853], [10.198, 4.444, 8.883], [2.038, 9.911, 10.975], [10.363, 6.386, 2.031], [3.438, 5.788, 3.527], [4.243, 10.952, 10.102], [9.271, 0.121, 0.377], [2.585, 1.491, 0.428], [8.92, 7.538, 4.48], [10.771, 10.198, 3.433], [9.154, 2.652, 4.97], [9.99, 0.431, 8.886], [2.507, 9.068, 3.396], [5.344, 2.113, 8.38], [9.823, 4.066, 2.482], [1.602, 3.624, 9.44], [6.461, 10.352, 0.133], [3.42, 1.008, 6.954], [7.394, 2.952, 2.848], [0.666, 9.681, 7.911], [1.173, 3.669, 4.339], [1.9, 7.598, 7.033], [6.713, 10.246, 8.258], [4.875, 2.645, 5.754]], "Si": [[4.863, 7.26, 6.304], [7.006, 4.522, 3.515], [9.723, 5.137, 1.225], [3.351, 9.51, 4.647], [9.097, 5.011, 7.847], [4.257, 2.371, 7.229], [4.923, 9.818, 0.217], [4.768, 6.761, 10.97], [0.086, 3.767, 10.001], [9.399, 1.189, 10.198], [7.096, 9.297, 6.985], [0.413, 0.251, 8.212], [1.12, 8.903, 6.597], [7.541, 6.137, 10.213], [2.597, 0.242, 10.346]], "Zr": [[8.544, 9.251, 0.384], [6.28, 0.713, 9.38], [10.625, 8.189, 3.397], [0.852, 5.167, 2.988]]}}, "structure_relaxed_by_dft": {"cubic_cell_side_angstrom": 10.997, "positions_angstrom": {"Al": [[6.303, 10.188, 4.064], [1.987, 0.823, 6.044], [2.272, 9.644, 1.725], [7.663, 7.553, 3.221], [4.331, 1.546, 4.505], [9.215, 2.554, 3.252], [9.422, 7.639, 6.16]], "B": [[0.414, 8.118, 0.318], [0.086, 0.319, 2.806], [3.51, 6.169, 2.23], [2.212, 6.442, 0.138], [2.0, 1.514, 1.612], [2.287, 4.209, 8.386], [1.813, 2.655, 3.768], [6.464, 1.787, 3.021], [8.475, 3.559, 5.656], [4.681, 5.47, 4.156], [2.583, 6.529, 7.51]], "O": [[4.454, 10.718, 4.426], [4.059, 9.933, 1.542], [8.584, 8.746, 7.156], [7.676, 7.682, 10.467], [7.629, 4.451, 4.989], [0.5, 1.068, 6.807], [5.184, 6.067, 5.249], [4.057, 8.342, 5.451], [3.329, 6.163, 10.415], [4.601, 6.625, 1.605], [10.41, 1.458, 2.721], [5.135, 1.986, 3.037], [0.07, 4.679, 0.377], [5.95, 5.784, 10.481], [7.057, 0.603, 3.26], [7.881, 5.607, 8.728], [1.423, 0.334, 2.153], [10.475, 2.37, 10.528], [5.386, 4.531, 3.494], [2.464, 1.633, 4.494], [6.334, 8.624, 3.367], [6.14, 7.949, 6.974], [4.858, 8.295, 10.578], [0.829, 8.501, 1.606], [1.904, 5.48, 8.03], [10.896, 8.539, 5.613], [2.127, 10.007, 5.728], [1.683, 0.726, 9.102], [1.993, 2.657, 2.382], [0.801, 6.641, 4.104], [10.288, 8.547, 10.75], [2.284, 6.025, 1.536], [8.793, 8.497, 2.165], [9.723, 6.119, 6.88], [3.249, 3.565, 7.683], [8.609, 3.718, 7.003], [8.454, 5.244, 0.267], [3.95, 6.57, 7.458], [7.474, 5.853, 2.76], [1.2, 7.157, 10.666], [6.854, 10.183, 5.682], [7.907, 1.73, 9.868], [10.203, 4.453, 8.889], [2.022, 9.894, 10.956], [10.347, 6.387, 2.038], [3.44, 5.789, 3.541], [4.233, 10.92, 10.073], [9.272, 0.126, 0.394], [2.591, 1.482, 0.414], [8.901, 7.537, 4.479], [10.769, 10.202, 3.449], [9.138, 2.619, 4.962], [9.975, 0.432, 8.889], [2.504, 9.048, 3.388], [5.335, 2.113, 8.38], [9.798, 4.061, 2.489], [1.617, 3.623, 9.445], [6.449, 10.343, 0.136], [3.42, 1.006, 6.938], [7.383, 2.949, 2.84], [0.656, 9.676, 7.895], [1.176, 3.666, 4.337], [1.891, 7.592, 7.016], [6.725, 10.248, 8.268], [4.878, 2.639, 5.738]], "Si": [[4.869, 7.257, 6.314], [7.006, 4.519, 3.51], [9.712, 5.132, 1.233], [3.353, 9.493, 4.638], [9.107, 5.009, 7.84], [4.255, 2.373, 7.217], [4.91, 9.797, 0.208], [4.762, 6.735, 10.956], [0.102, 3.772, 10.005], [9.399, 1.197, 10.204], [7.103, 9.302, 6.987], [0.401, 0.256, 8.195], [1.117, 8.897, 6.584], [7.531, 6.114, 10.205], [2.589, 0.232, 10.321]], "Zr": [[8.529, 9.246, 0.374], [6.279, 0.73, 9.392], [10.613, 8.198, 3.388], [0.848, 5.177, 2.996]]}}, "run_times": ["melt and quench on the learned potential PET-MAD-S 1.6 (with VASP's single points, to correct its pressure), 6 runs (97 to 102 atoms): 4,687 to 6,573 s each on 4 vCPUs (AMD EPYC, Intel Xeon).", "r²SCAN+rVV10 relaxation in VASP, 6 runs (97 to 102 atoms): 284 to 1,100 s each on 16 vCPUs (AMD EPYC, Intel Xeon).", "r²SCAN response to a field in VASP, 4 runs (97 to 102 atoms): 1,317 to 1,697 s each on 16 vCPUs (AMD EPYC).", "r²SCAN response to a field in VASP (again, by damped steps, as the Born charges had missed their sum rule) (102 atoms): 2,266 s on 16 vCPUs (AMD EPYC).", "r²SCAN+rVV10 force constants in VASP, 4 runs (97 to 102 atoms): 572 to 922 s each on 16 vCPUs (AMD EPYC).", "r²SCAN+rVV10 elastic constants in VASP, 5 runs (97 to 102 atoms): 688 to 1,039 s each on 16 vCPUs (AMD EPYC, Intel Xeon).", "HSE06 levels in VASP, 4 runs (97 to 102 atoms): 160 to 218 s each on 16 vCPUs (AMD EPYC).", "r²SCAN optical spectrum in VASP, 4 runs (97 to 102 atoms): 642 to 811 s each on 16 vCPUs (AMD EPYC).", "r²SCAN+rVV10 elastic constants in VASP, with no result: 1,102 s on 16 vCPUs (AMD EPYC)."]}